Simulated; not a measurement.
{"formula": "In2GeTe", "space_group": "I-42d", "property": "surface energy and band edges", "of": {"face": "(0 0 1)", "termination": "half a plane of In, with GeTe at 1.59 Å beneath it as cut"}, "method": {"name": "r²SCAN+rVV10 on a slab, with HSE06 for the band edges that are marked so", "program": "dft", "known_error": "In our tests on ten faces, ionisation energies were on average 0.4 eV off in HSE06 and 0.8 in r²SCAN, and up to 1.1 and 1.7 too low (MgO), and seven faces' affinities 0.3 and 0.4 eV off on average, and up to 0.9 and 1.2; the surface energy is untested."}, "notes": ["The cut leaves half of one plane on each side, and a face that ends in a whole plane can have very different values.", "The cut breaks 4.9 In–Ge (2.60 Å) and 4.9 In–Te (2.93 Å) bonds per nm², for the two new faces together.", "The slab is bare and stoichiometric. A learned potential (PET-OMat) chose its cut and starting positions, from which r²SCAN+rVV10 relaxed it, with its middle held. A reconstruction may have been missed.", "The remaining notes are on the crystal's structure and ground state.", "The ground state's two gaps alone don't show whether spin–orbit coupling has inverted the bands.", "With spin–orbit coupling a gap in r²SCAN+rVV10 is usually too narrow, unless the bands are inverted, so it needn't be nearer the real one than the gap without."], "caution": "Some of these results are doubtful; see the notes after them.", "structure": {"cell": {"a": 6.358, "c": 12.747}, "sites": [["In", "8d", 0.206, 0.25, 0.125], ["Ge", "4a", 0, 0, 0], ["Te", "4b", 0, 0, 0.5]], "relaxed_in": "r²SCAN+rVV10", "starting_structure": "a calculated one from the Alexandria database", "slab": {"atoms": 24, "thickness_A": 19.1, "surface_cell": {"a": 6.36, "b": 6.36, "gamma": 90.0}}}, "values": {"surface_energy_J_per_m2": 0.7, "ionisation_energy_eV": 4.59, "electron_affinity_eV": 4.35, "ionisation_energy_hse06_eV": 4.66, "electron_affinity_hse06_eV": 4.17, "gap_at_face_eV": 0.24, "tensile_surface_stress_averaged_over_directions_N_per_m": 0.4, "outer_atoms_move_out_from_slab_middle_A": {"In": -1.31}}, "ground_state": {"method": "r²SCAN+rVV10", "program": "dft", "energy_above_hull_meV_per_atom": 6, "magnetic_order": "none"}, "notes_on_the_results": {"notes": ["Relaxing moves In atoms by up to 1.3 Å, so the values are of a face that has rearranged, and may no longer end as it was cut.", "The values leave out spin–orbit coupling, which takes the crystal's gap from 0.24 to 0.08 eV, and can move both band edges. If it inverts the bands, the real face may have states that cross the gap.", "The remaining notes are on the crystal's structure and ground state.", "In r²SCAN+rVV10, a gap as narrow as this crystal's is often half the real one, or less."]}, "run_times": {"this_property": ["The learned potential PET-OMat, first guess at the structure, which DFT may not use (8 atoms): 14 s on 4 vCPUs (AMD EPYC).", "The learned potential PET-OMat, screening and relaxations of candidate slabs, 3 runs (at most 128 atoms): from 57 s (1 face) to 3.4 min (13 faces) on 16 vCPUs, summing to 5.6 min.", "r²SCAN+rVV10 relaxation in a fixed cell (24 atoms, 9 k-points, cell with vacuum, 6 steps): 2.2 min on 4 vCPUs (Intel Xeon 6975P-C).", "r²SCAN+rVV10 relaxation in a fixed cell, 8 runs (cell with vacuum): from 25 s (16 atoms, 16 k-points, 6 steps) to 8.3 min (64 atoms, 20 k-points, 6 steps) on 16 vCPUs, summing to 25 min.", "r²SCAN+rVV10 single point, 17 runs: from 16 s (16 atoms, 25 k-points, cell with vacuum) to 6.4 min (48 atoms, 35 k-points, cell with vacuum) on 16 vCPUs, summing to 34 min.", "r²SCAN+rVV10 single point, 6 runs: from 12 s (8 atoms, 128 k-points) to 84 s (8 atoms, 756 k-points) on 4 vCPUs, summing to 3.8 min.", "r²SCAN+rVV10 single point with band energies, 3 runs (cell with vacuum): from 60 s (24 atoms, 25 k-points, bands at 16 k-points) to 3.4 min (64 atoms, 10 k-points, bands at 14 k-points) on 16 vCPUs (AMD EPYC), summing to 6.5 min.", "r²SCAN+rVV10 single point with band energies (8 atoms, 75 k-points, bands at 1 k-point): 14 s on 4 vCPUs (AMD EPYC).", "HSE06 single point with band energies, 2 runs (8 atoms, 75 k-points): 37 s (bands at 1 k-point) and 39 s (bands at 3 k-points) on 16 vCPUs.", "HSE06 single point, 2 runs (9 k-points, cell with vacuum): 5.7 min (16 atoms) and 12 min (24 atoms) on 16 vCPUs (AMD EPYC).", "HSE06 single point, 2 runs (48 atoms, 6 k-points, cell with vacuum): 48 min to 2.6 h each on 32 vCPUs (AMD EPYC).", "Together these used 133 vCPU-hours.", "These runs were for 5 cuts of its faces together."]}}